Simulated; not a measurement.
{"formula": "MgHgZn2S4", "space_group": "I-42m", "property": "point defect", "of": {"defect": "Zn on Mg's site"}, "method": {"name": "HSE06 supercell at one k-point, with the atoms held where r²SCAN left them after a search in PBEsol, and corrected for its size", "program": "VASP 6.6.1, with our DFT code for the band gap and the permittivities, and pydefect 0.10.1 for the correction"}, "notes": ["An electron that might trap itself beside it wasn't sought. This Zn has no valence electron left to give once the defect's charge is 0, so at +2 the further holes are on the host's atoms. Only the nearest neighbours are listed, so longer bonds may be left out.", "The remaining notes are on the crystal's structure and ground state.", "The gap in r²SCAN is typically 20 to 30% too narrow, by our tests."], "caution": "Some of these results are doubtful; see the notes after them.", "values": {"host_band_gap_eV": 2.68, "stable_charges": [2, 0], "further_charges_may_be_stable": true, "transition_levels": [{"charges": "+2/0", "above_valence_band_eV": 0.14, "below_conduction_band_eV": 2.54}]}, "structure": {"cell": {"a": 5.544, "c": 11.337}, "sites": [["Mg", "2a", 0, 0, 0], ["Hg", "2b", 0, 0, 0.5], ["Zn", "4d", 0, 0.5, 0.25], ["S", "8i", 0.2406, 0.2406, 0.1358]], "relaxed_in": "r²SCAN", "starting_structure": "a calculated one from the Alexandria database"}, "ground_state": {"method": "r²SCAN", "program": "our DFT code", "energy_above_hull_meV_per_atom": 31, "magnetic_order": "none"}, "notes_on_the_results": {"notes": ["Charges from +2 to −2 were calculated, in a supercell of 48 atoms whose images lie 10.4 Å apart. There, at one mean-value k-point, away from Γ, VASP relaxed 16 defect structures with PBEsol, and then, with r²SCAN, the best at each charge that the defect held. A relaxation stops, often at its first step in the second functional, once it is predicted to gain under 4 meV more in the first or 8 meV in the second, and that gain is counted. One that runs out of steps may have up to 50 meV left. The size correction (after Kumagai and Oba) uses a static permittivity of 9.9.", "VASP then ran HSE06 on two of the defect's structures and on the perfect cell, with the atoms held. Those are the states that were stable in r²SCAN or might become so, and the hybrid hasn't tested any other charge. The valence-band top is the perfect cell's highest level, moved by r²SCAN's step from its k-point to the true top, and the gap of 2.7 eV is HSE06's by our DFT code. These values leave out spin–orbit coupling, which hardly changes the ground state's gap.", "As the Fermi level rises through the gap, the defect's charge goes from +2 to 0. (+2/0) lies 0.14 eV above the valence-band top and 2.54 eV below the conduction-band bottom. It takes more than one electron at once, and there the charge +1 lies at most 0.14 eV higher (which is what a free hole adds to the charge of 0), so the size of any negative U isn't known. No negative state was found to be stable in the gap.", "Counting from the valence-band top, the study from r²SCAN's energies, in the same gap, has (+2/0) at 0.07 eV.", "At a charge of 0, it has 4 S at 2.34 Å, where Mg had 4 S at 2.44 Å. At a charge of +2, it has 4 S at 2.24 to 2.46 Å, where Mg had 4 S at 2.44 Å, and lies 0.5 Å off the site, and 2 S atoms have moved 0.8 Å off their sites, and two S have formed a bond of 2.14 Å.", "That near the valence-band top, and at so high a charge, (+2/0) may not lie in the gap at all, given the error of the correction for the cell's size.", "HSE06 often makes so wide a gap too narrow, by a few tenths of an eV or, in the widest, by over 2 eV, so levels may lie further from one edge or both than is given, and one just inside the true gap may be missed."], "on_the_method": {"known_error": "This sort of defect wasn't checked systematically, but donors' levels deeper than 0.1 eV were 0.3 eV from measured ones on average, and anion vacancies' 0.5 eV."}}, "run_times": {"this_property": ["Our DFT code, r²SCAN single point (8 atoms, 75 k-points): 6 s on 4 vCPUs (AMD EPYC).", "Our DFT code, HSE06 single point (8 atoms, 75 k-points): 24 s on 16 vCPUs (AMD EPYC).", "Our DFT code, r²SCAN single point with band energies (8 atoms, 147 k-points, bands at 4 k-points): 8 s on 4 vCPUs (AMD EPYC).", "Our DFT code, r²SCAN DFPT Γ-point phonons, permittivity and Born charges with their ground state (8 atoms, 5×5×5 k-mesh, further k-points of its own for the field's response): 35 s on 16 vCPUs (AMD EPYC).", "pydefect, finite-size charge corrections, 17 runs: 2 to 4 s each on 4 vCPUs (AMD EPYC), summing to 49 s.", "Its runs, timed or not, include those on the perfect crystal, and the semilocal search for the defect's structures."]}}